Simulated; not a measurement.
{"formula": "Rb2TbYO4", "space_group": "P-3m1", "property": "point defect", "of": {"defect": "Rb vacancy"}, "method": {"name": "r²SCAN supercell at one k-point, searched from several starting structures in PBEsol, corrected for its size, and set against HSE06's band edges", "program": "VASP 6.6.1, with our DFT code for the band edges and the permittivity, and pydefect 0.10.1 for the correction", "known_error": "This sort of defect wasn't checked systematically, but donors' levels deeper than 0.1 eV were 0.4 eV from measured ones on average, and anion vacancies' 0.6 eV, and localised holes were up to 0.8 eV too deep; formation energies were 0.5 eV off for Schottky and Frenkel pairs, nearly all in halides, and a like calculation of neutral oxygen vacancies was 0.8 eV off."}, "notes": ["Charges from +1 to −1 were calculated, in a supercell of 72 atoms whose images lie 10.5 Å apart. There, at one mean-value k-point, away from Γ, VASP relaxed six defect structures with PBEsol, and then, with r²SCAN, the best at each charge that the defect held. A relaxation stops, often at its first step in the second functional, once it is predicted to gain under 4 meV more in the first or 8 meV in the second, and that gain is counted. One that runs out of steps may have up to 50 meV left. The size correction (after Kumagai and Oba) uses a static permittivity of 9.9 to 15.9 by axis.", "Aligned by the mean electrostatic potential, HSE06's valence-band top lies 0.73 eV below r²SCAN's, and its conduction-band bottom 0.26 eV above r²SCAN's, whose gap is 4.32 eV with the supercell's settings. The 4f electrons of Tb are held in the core, so any band edge, level or trapping that they would bring is left out. Unless it is said below, a deep level stays put while those edges move, so its depth changes by that edge's shift.", "The competing phases have Tb only as trivalent, so a real phase with another valence could raise the defect's least cost.", "A real Tb ion may take a hole itself, and turn tetravalent, so a state or level that has holes on other atoms may not be real.", "The remaining notes are on the crystal's structure and ground state.", "Tb is calculated as trivalent, with its 4f electrons held in the core, so their moment and levels are left out. Its PAW file is pslibrary's, regenerated with an added f projector that was set by agreement with VASP.", "Tb's filled 4f level can really lie above the anions' bands, and narrow the gap greatly.", "The gap in r²SCAN is usually too narrow, unless a real 4f level lies inside it."], "caution": "Some of these results are doubtful; see the notes after them.", "structure": {"cell": {"a": 3.489, "c": 13.017}, "sites": [["Rb", "2d", "1/3", "2/3", 0.2505], ["Tb", "1a", 0, 0, 0], ["Y", "1b", 0, 0, 0.5], ["O", "2d", "1/3", "2/3", 0.5877], ["O", "2d", "1/3", "2/3", 0.9112]], "relaxed_in": "r²SCAN", "starting_structure": "a calculated one from the Open Quantum Materials Database"}, "values": {"host_band_gap_eV": 5.31, "stable_charges": [0, -1], "further_charges_may_be_stable": true, "transition_levels": [{"charges": "0/-1", "above_valence_band_eV": 0.82, "below_conduction_band_eV": 4.49, "kind": "hole localised at the defect"}], "formation_energy_with_fermi_level_at_valence_band_top_eV": {"0": 1.59, "-1": 2.4}, "formation_energy_with_fermi_level_in_mid_gap_eV": -0.25, "growth_for_these_energies": {"favours_the_defect": "most", "chemical_potentials_from_elements_at_0_K_eV": {"Rb": -1.58}, "in_equilibrium_with": ["O₂ gas at 1000 K and 1 bar", "solid RbYO₂ from the Materials Project", "solid Tb₁₁Y₅O₂₄ (structure by analogy)"]}, "opposite_growth": {"chemical_potentials_from_elements_at_0_K_eV": {"Rb": 0.0}, "in_equilibrium_with": ["elemental Rb"], "adds_to_formation_energy_eV": 1.58}, "unpaired_electrons": {"0": 1, "-1": 0}, "capture_of_a_carrier": {"charge_before": 0, "captures": "electron", "zero_phonon_line_eV": 4.49, "relaxation_energy_eV": 0.96, "mean_phonon_energy_meV": 45, "huang_rhys_factor": 21.4, "classical_barrier_to_nonradiative_capture_eV": 3.25, "emission_peak_if_radiative_eV": 3.53, "emission_width_at_300_K_eV": 0.58}}, "ground_state": {"method": "r²SCAN", "program": "our DFT code", "energy_above_hull_meV_per_atom": 0, "magnetic_order_without_4f_moments": "none"}, "notes_on_the_results": {"notes": ["At the level (0/−1) the hole is localised on a single O (one with 2 Rb and 3 Y neighbours). Its energy is taken from the orbital that it empties, in the distorted cell with that orbital filled, since r²SCAN would spread it out, and moves with the valence-band top from r²SCAN to HSE06. It isn't known whether the defect can turn positive, since no starting structure put a second hole into the first one's distortion.", "At a charge of −1, its 6 nearest O (at first 2.91 Å away) move about 0.1 Å outwards, and its 6 nearest Rb (at first 3.49 Å away) move about 0.1 Å inwards. At a charge of 0 the defect has the localised hole. 59% of its orbital is on one O, with 18% on another O nearby. The first O's 3 bonds to Y, of 2.27 Å, lengthen by between 0.07 and 0.15 Å, and its 2 bonds to Rb, of 2.89 Å, lengthen by between 0.02 and 0.06 Å.", "At a charge of 0 the defect can capture an electron from the conduction-band bottom, which frees 4.49 eV. The atoms then move, by 2.4 amu^½ Å in mass-weighted distance, and give 0.96 eV to phonons, so the emission peaks at 3.53 eV. Of that relaxation, 0.34 eV is the correction for the cell's size, mostly for the ions' polarisation beyond it. The motion and its forces are only those within the cell. By the forces that set off that motion, the phonons' mean energy is 45 meV, and so the Huang–Rhys factor is 21. That makes the band 0.49 eV wide at half its height in the cold, and 0.58 eV at 300 K. The two states' parabolas cross 3.3 eV up, which is the classical barrier to capture without light. Any error in HSE06's gap passes into these energies. Stiff modes rule the phonons' mean energy, so the Huang–Rhys factor is a lower bound. In our tests in GaN, this method's emission peaks were 0.15 to 0.9 eV too low.", "By this method a hole also traps itself in the perfect crystal, by 0.50 eV, so no more than the rest of its depth binds it to the defect.", "O₂ is taken as no richer than at 1000 K and 1 bar, and all else is at 0 K. With the Fermi level less than 2.90 eV below the conduction-band bottom its energy is below zero, so it would form until it had pushed the Fermi level back.", "HSE06 often makes so wide a gap too narrow, by a few tenths of an eV or, in the widest, by over 2 eV, so levels may lie further from one edge or both than is given, and one just inside the true gap may be missed. The edges' error also passes into the formation energies of charged states, and of those with a shallow or localised carrier."]}, "run_times": {"this_property": ["Our DFT code, r²SCAN single point (8 atoms, 98 k-points): 7 s on 4 vCPUs (Intel Xeon).", "Our DFT code, HSE06 single point with band energies (8 atoms, 54 k-points, bands at 2 k-points): 17 s on 16 vCPUs (AMD EPYC).", "Our DFT code, r²SCAN single point with band energies (8 atoms, 225 k-points, bands at 4 k-points): 11 s on 4 vCPUs (Intel Xeon).", "Our DFT code, r²SCAN DFPT Γ-point phonons, permittivity and Born charges with their ground state (8 atoms, 98 k-points, 128-point k-mesh for the field's response in a reduced basis, 576-point k-mesh for the sum of the electric susceptibility): 57 s on 16 vCPUs (AMD EPYC).", "pydefect, finite-size charge corrections, 8 runs: 2 to 5 s each on 4 vCPUs (AMD EPYC), summing to 23 s.", "Its runs, timed or not, include those on the perfect crystal, and any on an element, but not those behind its hull of competing phases."]}}